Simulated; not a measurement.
{"formula": "Y4AgIn3", "space_group": "P4/mmm", "property": "relaxed structure and formation energy", "method": {"name": "r²SCAN", "program": "dft", "known_error": "On alloys and other crystals with few anions or none in our tests, it missed measured formation enthalpies by 0.05 eV per atom and volumes by 1.5% on average. Its competing phases and elements may have used any of our builds. Put on one zero, their energies agreed within 0.13 meV per atom in nine of ten, but about one magnetic run in fifty ended in another state."}, "notes": ["A learned potential took the relaxation's first steps, and DFT finished it. No distortion of lower symmetry was looked for, except any that an order of spins or orbitals brings, so the crystal may be unstable against one.", "The hull is built from a list of measured and predicted phases of these elements, in the same method. Most of those were relaxed by a learned potential and then loosely by DFT, which in a few left the potential's cell as it was.", "In our tests the cohesive energies of 22 transition metals missed by 0.4 eV per atom on average, and a compound carries its elements' errors in proportion.", "The states at the Fermi level are averaged over about 0.1 eV.", "A label such as Y1 counts that element's sites, in the structure's order.", "The formation energy is relative to hcp Y (ferromagnetic in r²SCAN, unlike the real metal; the moments lower that metal by about 40 meV per Y atom), fcc Ag and tetragonal In.", "Our list of phases has no other structure of this formula, so none was compared."], "values": {"formation_energy_eV_per_atom": -0.542, "energy_above_hull_meV_per_atom": 20, "cohesive_energy_eV_per_atom": 3.86, "band_gap_eV": 0.0, "states_at_fermi_level_per_eV_per_atom": 0.6, "unenhanced_sommerfeld_coefficient_mJ_per_K2_per_mol_of_atoms": 1.41, "density_g_per_cm3": 6.48, "volume_Å3_per_atom": 25.86, "magnetic_order": "none", "dimensions_of_bonding": 3, "is_polar": false, "nearest_neighbours_Å": {"Y–Ag": 3.13, "Y–In": 3.25}, "neighbours": {"Y1": "4 Ag at 3.13 Å, 4 In at 3.25 Å and 5 Y (4 at 3.60 and 1 at 3.63 Å)", "Y2": "8 In at 3.28 Å and 4 Y at 3.60 Å", "Ag": "8 Y at 3.13 Å and 4 Ag at 3.60 Å", "In1": "8 Y at 3.28 Å and 4 In at 3.60 Å", "In2": "8 Y (4 at 3.25 and 4 at 3.28 Å) and 4 In at 3.60 Å"}, "shortest_distances_of_other_pairs_Å": {"Ag–In": 3.83}, "lowest_mixture_of_other_formulas": [{"formula": "Y3In2", "space_group": "I4/mcm", "share_of_atoms": 0.625, "formation_energy_eV_per_atom": -0.592, "structure_is_by_analogy": true}, {"formula": "YAgIn", "space_group": "P-62m", "share_of_atoms": 0.375, "formation_energy_eV_per_atom": -0.513, "structure_is_by_analogy": true}], "energy_above_that_mixture_meV_per_atom": 20}, "structure": {"cell": {"a": 3.604, "c": 15.924}, "sites": [["Y", "2g", 0, 0, 0.1139], ["Y", "2g", 0, 0, 0.3704], ["Ag", "1c", 0.5, 0.5, 0], ["In", "1d", 0.5, 0.5, 0.5], ["In", "2h", 0.5, 0.5, 0.2407]], "relaxed_in": "r²SCAN", "before_relaxation": {"source": "a calculated one from the Alexandria database", "space_group": "P4/mmm", "cell": {"a": 3.587, "c": 16.2}, "sites": [["Y", "2g", 0, 0, 0.1145], ["Y", "2g", 0, 0, 0.3709], ["Ag", "1c", 0.5, 0.5, 0], ["In", "1d", 0.5, 0.5, 0.5], ["In", "2h", 0.5, 0.5, 0.2413]]}}, "notes_on_the_results": {"notes": ["The relaxed crystal is itself among the listed phases, one from Alexandria.", "No lower state came from starting with parallel or opposed spins. The first, coarse run had moments, which died in the relaxation."]}, "run_times": {"relaxation_and_ground_state": ["The learned potential PET-MAD, first guess at the structure, which DFT may not use (8 atoms): 9 s on 4 vCPUs (AMD EPYC).", "r²SCAN single point, 3 runs (8 atoms): from 15 s (400 k-points) to 20 s (256 k-points, spin-polarised, light settings) on 4 vCPUs (AMD EPYC), summing to 51 s.", "r²SCAN relaxation, 2 runs (8 atoms, 256 k-points, spin-polarised, 6 steps): 25 to 32 s each on 16 vCPUs (AMD EPYC).", "r²SCAN single point, 4 runs (8 atoms, 256 k-points, light settings): from 11 s to 32 s (spin-polarised) on 4 vCPUs (AMD EPYC), summing to 85 s.", "r²SCAN single point, 4 runs (16 atoms, 128 k-points, spin-polarised, light settings): 10 to 20 s each on 16 vCPUs (AMD EPYC), summing to 60 s.", "r²SCAN single point with band energies (8 atoms, 256 k-points, bands at 123 k-points): 7 s on 16 vCPUs (AMD EPYC).", "Together these used 43 vCPU-minutes."]}}